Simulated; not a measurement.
{"formula": "ScTaO4", "space_group": "P2/c", "property": "quasiparticle band gap", "method": {"name": "G₀W₀ from r²SCAN, without phonons or spin–orbit coupling, but for the values that name the coupling", "program": "dft", "known_error": "In our tests on 47 oxides of early transition metals, G₀W₀ from r²SCAN was nearly always too wide: by 0.3 eV on average against ten band gaps, and by 1.2 against 37 edges of absorption. With Ti, V or Cr that is probably partly because our basis is incomplete."}, "notes": ["For the gap with spin–orbit coupling, each band edge is moved as the coupling moves it in r²SCAN.", "Excitons absorb light below this gap: by some tens of meV in a covalent semiconductor, by up to several tenths of an eV in an oxide, and by 1 to 4 eV where molecular ions or separate groups, such as NO₂⁻ or VO₄³⁻, hold them.", "The DFT code gives the quasiparticle levels, and our own scripts extrapolate them in plane waves and k-points and interpolate them onto a denser mesh of k-points."], "caution": "Some of these results are doubtful; see the notes after them.", "values": {"band_gap_eV": 6.35, "gap_type": "direct, or nearly so", "valence_top_at": "Γ", "conduction_bottom_at": "Γ", "least_direct_gap_eV": 6.35, "numerical_error_eV": 0.07, "quasiparticle_weight_at_valence_top": 0.76, "quasiparticle_weight_at_conduction_bottom": 0.8, "gap_between_the_same_states_in_r²SCAN_eV": 4.68, "gap_between_the_same_states_with_bare_exchange_eV": 15.5, "band_gap_with_spin_orbit_eV": 6.34, "least_direct_gap_with_spin_orbit_eV": 6.34}, "structure": {"cell": {"a": 4.807, "b": 5.69, "c": 5.11, "beta": 91.42}, "sites": [["Sc", "2e", 0, 0.1771, 0.25], ["Ta", "2f", 0.5, 0.6778, 0.25], ["O", "4g", 0.2358, 0.1159, 0.5944], ["O", "4g", 0.2824, 0.3932, 0.0646]], "relaxed_in": "r²SCAN", "starting_structure": "a calculated one from the Materials Project"}, "ground_state": {"method": "r²SCAN", "program": "dft", "energy_above_hull_meV_per_atom": 0, "band_gap_eV": 4.66, "band_gap_with_spin_orbit_eV": 4.65, "magnetic_order": "none"}, "notes_on_the_results": {"notes": ["Other k-points, in another valley or along a flat band, lie so near an edge in energy that whether the gap is direct is too close to tell.", "On 32 k-points, with the screening and the empty bands cut off at 100 eV, G₀W₀'s gap is an unconverged 6.06 eV. Extrapolating the mesh, from 16 and 32 points, changes that by 0.00 eV. Extrapolating the basis, by runs with harder PAW files and cutoffs of up to 260 eV on a coarser mesh, and by a remainder that is fitted to higher cutoffs in small cells, changes it by +0.30 eV. The numerical error is about ±0.07 eV, mostly from the basis.", "Spin–orbit coupling changes r²SCAN's gap by under 0.02 eV.", "The remaining notes are on the crystal's structure and ground state.", "Learned potentials relaxed some other structures of this formula and put them higher, and DFT didn't calculate them, so one may still be lower."]}, "run_times": {"this_property": ["G₀W₀@r²SCAN quasiparticle energies with their ground state, 6 runs (12 atoms): from 30 s (4 k-points, 365 bands, 100 eV screening cutoff) to 8.2 min (4 k-points, 1,392 bands, 260 eV screening cutoff) on 4 vCPUs (AMD EPYC), summing to 21 min.", "r²SCAN single point with band energies, 2 runs (12 atoms, 72 k-points): 5 s (bands at 10 k-points) and 5 s (bands at 4 k-points) on 4 vCPUs (AMD EPYC).", "r²SCAN+SOC single point with band energies (12 atoms, 72 k-points, with a search for the band edges): 2.8 min on 16 vCPUs (Intel Xeon).", "Together these used 2.2 vCPU-hours."]}}